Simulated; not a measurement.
{"formula": "CaV2O4", "space_group": "Fddd", "property": "band gap and magnetic moments under pressure", "method": {"name": "r²SCAN+U (U = 1 eV on V), from cells of slightly less and more volume with the shape and atoms relaxed, at 0 K", "program": "dft", "known_error": "In our tests of r²SCAN on nine mostly stiff crystals without moments, the gap's dE/d ln V was on average 1.0 eV from the measured one and its dE/dP 7 meV per GPa, though a soft crystal's error per GPa can be many times that, and those tests say nothing of a magnet's slopes."}, "notes": ["The remaining notes are on the crystal's structure and ground state.", "In our tests on oxides, the gap in r²SCAN with a U missed measured ones by 0.5 eV on average, and was about as often too wide as too narrow.", "r²SCAN+U can choose the wrong magnetic order, or give one to a crystal that really has none."], "caution": "The crystal's structure or ground state is in some doubt; see the notes after the results.", "values": {"gap_slope_with_pressure_meV_per_GPa": null, "gap_slope_with_log_volume_eV": null, "least_direct_gap_slope_with_log_volume_eV": null, "log_moment_slope_with_log_volume": null, "hydrostatic_bulk_modulus_GPa": null}, "structure": {"origin_choice": 2, "cell": {"a": 8.215, "b": 8.777, "c": 9.33}, "sites": [["Ca", "8a", 0.125, 0.125, 0.125], ["V", "16d", 0.5, 0.5, 0.5], ["O", "32h", 0.0078, 0.0217, 0.7253]], "relaxed_in": "r²SCAN+U (U = 1 eV on V)", "starting_structure": "a calculated one from the Materials Project"}, "ground_state": {"method": "r²SCAN+U", "program": "dft", "energy_above_hull_meV_per_atom": 77, "band_gap_eV": 1.16, "magnetic_order": "antiferromagnetic"}, "notes_on_the_results": {"notes": ["Under pressure the stress doesn't follow the strain smoothly, as happens near a transition, so the numbers that follow may be far off, and don't count as results. With 2% less and more volume (steps of 0.02 in ln V), and the shape and atoms relaxed, in the same magnetic order, the pressure changes by +0.64 and −3.04 GPa, which is a bulk modulus of 92.2 GPa. Each 1% of volume changes a by 2.16%, b by −0.89% and c by −0.27%. The r²SCAN+U gap changes by −78 meV when squeezed and by +69 meV when stretched. Those make no single slope. The squeezed side alone gives a dE/d ln V of 3.88 eV and the stretched side 3.44, and neither counts as a result. The least direct gap changes by −84 meV when squeezed and by +36 meV when stretched. Those make no single slope. The squeezed side alone gives a dE/d ln V of 4.22 eV and the stretched side 1.78, and neither counts as a result. The integral of the spin density's size, which is 0.59 μB per atom, changes by −0.23% when squeezed and by +0.28% when stretched, so d ln m/d ln V is 0.13.", "The remaining notes are on the crystal's structure and ground state.", "The crystal's relaxation began in space group I4_1/amd with 14 atoms in the primitive cell, and didn't keep that symmetry.", "The crystal lies 77 meV per atom above another structure of this formula, one from the Materials Project in space group P2_1/c."]}, "run_times": {"this_property": ["r²SCAN+U relaxation in a fixed cell, 8 runs (28 atoms, 108 k-points, spin-polarised): from 27 s (1 step) to 78 s (5 steps) on 16 vCPUs (AMD EPYC), summing to 7.7 min.", "r²SCAN+U single point with band energies, 3 runs (28 atoms, 108 k-points, spin-polarised): from 35 s to 44 s (both of those: bands at 41 k-points) on 16 vCPUs (AMD EPYC), summing to 2.0 min.", "Together these used 2.6 vCPU-hours."]}}